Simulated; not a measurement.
{"formula": "Y5ScAg6", "space_group": "Cmmm", "property": "Bader charges", "method": {"name": "r²SCAN, with Bader's analysis of the density", "program": "our DFT code", "known_error": "In our tests on over 100 crystals, our DFT code's and VASP's mean charges of an element differed by 0.01 e in the median, and by about 0.3 e at most, in perchlorates, where our DFT code's match a calculation with all the electrons."}, "notes": ["Sites are numbered by element in the order of the structure's list, and are given only where an element's atoms differ by 0.05 e or more.", "A Bader charge is not an oxidation state: in a salt it's usually smaller, and in an alloy it also counts how the atoms share the space.", "Our own script averages the atoms' charges, and gives any maximum of the density on a bond between two like atoms of a non-metal or metalloid to those atoms.", "Electrons between the atoms, as in an electride, count as an atom's unless the density has a maximum there."], "structure": {"cell": {"a": 5.074, "b": 15.24, "c": 7.186}, "sites": [["Y", "2a", 0, 0, 0], ["Y", "4i", 0, 0.3314, 0], ["Y", "4j", 0, 0.3348, 0.5], ["Sc", "2d", 0, 0, 0.5], ["Ag", "4l", 0, 0.5, 0.2595], ["Ag", "8n", 0, 0.1612, 0.2583]], "relaxed_in": "r²SCAN", "starting_structure": "a calculated one from the Alexandria database"}, "values": {"mean_charges_e": {"Y": 1.59, "Sc": 1.51, "Ag": -1.58}, "charges_of_unlike_sites_e": {"Ag1": -1.54, "Ag2": -1.6}, "mean_basin_volumes_Å3": {"Y": 17.0, "Sc": 13.1, "Ag": 29.9}}, "ground_state": {"method": "r²SCAN", "program": "our DFT code", "energy_above_hull_meV_per_atom": 8, "magnetic_order": "none"}, "run_times": {"this_property": ["Our DFT code, r²SCAN single point with Bader charges (12 atoms, 320 k-points): 17 s on 16 vCPUs (AMD EPYC)."]}}